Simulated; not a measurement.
{"formula": "Cu4O3", "space_group": "I4_1/amd", "property": "relaxed structure and ground state", "method": {"name": "r²SCAN", "program": "VASP 6.6.1", "in_general": "The crystal is relaxed with density functional theory in VASP, a plane-wave PAW code, using r²SCAN, a meta-GGA functional, with spin. DFT starts from a learned potential's guess (PET-MAD or PET-OMat) where that lies near the starting structure, and from the starting structure too where the guess goes far. A few collinear magnetic orders are tried wherever a moment survives, and the relaxation keeps the starting symmetry unless such an order lowers it. All this is at 0 K, for perfectly ordered crystals, without zero-point energy, spin–orbit coupling, a Hubbard U or long-range dispersion forces. VASP gives the energies, forces and stresses, and our own optimiser moves the atoms and the cell, with the stress corrected for the finite cutoff.", "caveats": ["r²SCAN binds monovalent Cu in oxides too weakly against divalent Cu and the metal, by about 0.1 eV for each Cu atom in our test against measurement. So it makes Cu₂O unstable against CuO and Cu, though the real one is stable."]}, "notes": ["r²SCAN binds monovalent Cu in oxides too weakly against divalent Cu and the metal, by about 0.1 eV for each Cu atom in our test against measurement. So it makes Cu₂O unstable against CuO and Cu, though the real one is stable."], "structure": {"origin_choice": 2, "cell": {"a": 5.797, "c": 9.851}, "sites": [["Cu", "8c", 0, 0, 0], ["Cu", "8d", 0, 0, 0.5], ["O", "4a", 0, 0.75, 0.125], ["O", "8e", 0, 0.25, 0.1364]], "relaxed_in": "r²SCAN", "starting_structure": "a measured one from the Crystallography Open Database", "before_relaxation": {"space_group": "I4_1/amd", "origin_choice": 2, "cell": {"a": 5.837, "c": 9.932}, "sites": [["Cu", "8c", 0, 0, 0], ["Cu", "8d", 0, 0, 0.5], ["O", "4a", 0, 0.75, 0.125], ["O", "8e", 0, 0.25, 0.1327]]}}, "values": {"volume_Å3_per_atom": 11.82, "density_g_per_cm3": 6.06, "formation_energy_eV_per_atom": -0.652, "cohesive_energy_eV_per_atom": 4.08, "band_gap_eV": 0.6, "least_direct_gap_eV": 0.71, "magnetic_order": "antiferromagnetic", "net_spin_moment_μB_per_formula_unit": 0.0, "largest_atomic_spin_moment_μB": 0.57}, "measured": ["Measured at an unlisted temperature: a = 5.837 Å and c = 9.932 Å (O’Keeffe and Bovin, American Mineralogist 63, 180, 1978; COD 9000603). The relaxed volume is 2.2% smaller. In the measured cell, the relaxed fractional coordinates put every atom within 0.04 Å of its measured place."], "notes_on_the_results": {"notes": ["Relaxed Cu₄O₃: space group I4_1/amd, 14 atoms in the primitive cell, 11.82 Å³ per atom, 6.06 g/cm³", "Neighbours: Cu1 has 4 O (2 at 1.90 and 2 at 1.98 Å) and 4 Cu at 2.90 Å [CuO₄ square, angles 83 to 97°]. Cu2 has 2 O at 1.83 Å (180° apart) and 4 Cu at 2.90 Å. O1 has 4 Cu at 1.90 Å. O2 has 4 Cu (2 at 1.83 and 2 at 1.98 Å).", "Formation energy: −0.652 eV per atom, from fcc Cu (space group Fm-3m) and O₂ molecules.", "Magnetism: antiferromagnetic, with no net moment. Spins are opposed in half of the Cu1–Cu1 pairs at 2.90 Å and in 3/4 at 3.20 Å. The moments within atomic spheres, whose radii are about 0.4 of each atom's shortest bond and so grow with it, are Cu1 ±0.57; O2 ±0.15 and 0.00 μB.", "This is the lowest state found from nine collinear starts. On the structure relaxed from parallel spins, rougher runs with fewer k-points give the states these energies in meV per magnetic atom, by the share of Cu1–Cu1 pairs that are opposed: this order (half at 2.90 Å, 3/4 at 3.21 Å and half at 5.72 Å), −29; half at 2.90 Å, 1/4 at 3.21 Å and half at 5.72 Å, −23; all at 2.90 Å, half at 3.21 Å and all at 5.72 Å, −19.4; all at 2.90 Å, half at 3.21 Å and none at 5.72 Å, −16.9; parallel, 0. With each relaxed and with the full k-points, this state lies 31 meV per magnetic atom below parallel spins. The list leaves out further states, from −14.9 up. In the list, the state at 0 is a metal. The atoms that count as magnetic here are half of the Cu.", "This order strains the crystal by up to 0.5% and shifts atoms by up to 0.02 Å, which is averaged out in the structure above.", "Band gap (r²SCAN): 0.60 eV, indirect. The least direct gap is 0.71 eV. That is in the zone of the magnetic cell, which is twice as large as the crystal's primitive cell and folds its bands."]}, "run_times": {"this_calculation": ["VASP, r²SCAN single point, 4 runs (14 atoms, light settings): from 1.8 min (32 k-points, spin-polarised) to 3.8 min (144 k-points, spin-polarised) on 4 vCPUs (Intel Xeon), summing to 12 min.", "VASP, r²SCAN single point, 9 runs (spin-polarised): from 2.7 min (14 atoms, 144 k-points, light settings) to 11 min (28 atoms, 60 k-points) on 16 vCPUs, summing to 57 min.", "The learned potential PET-OMat, finite-difference Hessian to precondition DFT's relaxation, 2 runs: 9 s (14 atoms) and 10 s (28 atoms) on 4 vCPUs (AMD EPYC).", "VASP, r²SCAN relaxation, 2 runs (spin-polarised): 11 min (14 atoms, 5×5×5 k-mesh, 5 steps) and 19 min (28 atoms, 32 k-points, 3 steps) on 16 vCPUs (AMD EPYC).", "VASP, r²SCAN single point with band energies (28 atoms, 60 k-points, bands at 117 k-points, spin-polarised): 35 min on 16 vCPUs (AMD EPYC).", "Together these used 33 vCPU-hours."]}}